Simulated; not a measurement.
{"formula": "Ga2SeS2", "space_group": "Cc", "property": "Bader charges", "method": {"name": "r²SCAN, with Bader's analysis of the density", "program": "our DFT code", "known_error": "In our tests on over 100 crystals, our DFT code's and VASP's mean charges of an element differed by 0.01 e in the median, and by about 0.3 e at most, in perchlorates, where our DFT code's match a calculation with all the electrons."}, "notes": ["Sites are numbered by element in the order of the structure's list, and are given only where an element's atoms differ by 0.05 e or more.", "A Bader charge is not an oxidation state: in a salt it's usually smaller, and in an alloy it also counts how the atoms share the space.", "Our own script averages the atoms' charges, and gives any maximum of the density on a bond between two like atoms of a non-metal or metalloid to those atoms.", "The remaining notes are on the crystal's structure and ground state.", "The gap in r²SCAN is typically 20 to 30% too narrow, by our tests."], "structure": {"cell": {"a": 11.507, "b": 6.464, "c": 7.209, "beta": 120.71}, "sites": [["Ga", "4a", 0, 0.0683, 0], ["Ga", "4a", 0.1542, 0.4038, 0.4856], ["Se", "4a", 0.3587, 0.3903, 0.1086], ["S", "4a", 0.0302, 0.4137, 0.1095], ["S", "4a", 0.1968, 0.0879, 0.6202]], "relaxed_in": "r²SCAN", "starting_structure": "a calculated one from the Open Quantum Materials Database"}, "values": {"mean_charges_e": {"Ga": 1.23, "Se": -0.71, "S": -0.88}, "charges_of_unlike_sites_e": {"Ga1": 1.21, "Ga2": 1.26}, "mean_basin_volumes_Å3": {"Ga": 13.2, "Se": 30.3, "S": 29.2}}, "ground_state": {"method": "r²SCAN", "program": "our DFT code", "energy_above_hull_meV_per_atom": 10, "magnetic_order": "none"}, "notes_on_the_results": {"notes": ["The remaining notes are on the crystal's structure and ground state.", "The crystal lies 10 meV per atom above another structure of this formula, one built by analogy with a form of Ga₂TeS₂, in space group I4_1md."]}, "run_times": {"this_property": ["Our DFT code, r²SCAN single point with Bader charges (10 atoms, 180 k-points): 21 s on 4 vCPUs (AMD EPYC)."]}}